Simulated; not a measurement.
{"formula": "Fe(TeO3)F", "space_group": "P2_1/c", "property": "magnetic ordering temperature, exchange couplings and magnons", "method": {"name": "r²SCAN+U (U = 2.5 eV on Fe) fit to collinear orders' energies, with a classical Monte Carlo", "program": "The DFT code and UppASD 6.0.2", "known_error": "On oxides and fluorides with a U it was mostly too low, and came within a quarter of the measured ordering temperature for 7 of 9 in our first test but only 1 of 11 in a second, where it gave 0.1 to 2 times the measured one, and it was far too high for a ferromagnetic iodide."}, "notes": ["The couplings are from the energies of collinear orders, with the relaxed crystal held. 19 runs were made, in cells of up to 48 atoms. The k-meshes have 15 to 32 points.", "The magnons are from linear spin-wave theory without anisotropy.", "The Curie–Weiss temperature is much rougher than an ordering temperature, and can have the wrong sign where couplings compete.", "A coupling's neighbours are the number of such pairs that an atom of its first site has, on average.", "With the same couplings, quantum spins S would have mean-field and Curie–Weiss temperatures (S + 1)/S times as large as these classical ones.", "With a U the couplings and magnons may still be too strong. Classical spins order too low, which can hide that in the temperature.", "The values leave out spin–orbit coupling.", "The remaining notes are on the crystal's structure and ground state.", "In our tests on oxides, the gap in r²SCAN with a U missed measured ones by 0.5 eV on average, and was about as often too wide as too narrow.", "r²SCAN+U can choose the wrong magnetic order, or give one to a crystal that really has none."], "values": {"neel_temperature_K": 35, "mean_field_temperature_K": 68, "curie_weiss_temperature_K": -112, "model_keeps_the_order": true, "magnon_bandwidth_meV": 9.2, "fastest_magnon_speed_km_per_s": 3.5, "slowest_magnon_speed_km_per_s": 0.97, "mean_spins_with_what_they_induce_μB": {"Fe": 5.0}, "chief_couplings": [{"pair": "Fe–Fe", "distance_Å": 3.14, "neighbours": 1, "spins": "opposed", "J_meV": -6.3}, {"pair": "Fe–Fe", "distance_Å": 3.21, "neighbours": 1, "spins": "opposed", "J_meV": -6.89}, {"pair": "Fe–Fe", "distance_Å": 5.11, "neighbours": 2, "spins": "parallel", "J_meV": -0.75}, {"pair": "Fe–Fe", "distance_Å": 5.43, "neighbours": 1, "spins": "opposed", "J_meV": -2.43}, {"pair": "Fe–Fe", "distance_Å": 5.47, "neighbours": 1, "spins": "opposed", "J_meV": -0.21}, {"pair": "Fe–Fe", "distance_Å": 5.6, "neighbours": 2, "spins": "opposed", "J_meV": -1.9}, {"pair": "Fe–Fe", "distance_Å": 5.8, "neighbours": 2, "spins": "opposed", "J_meV": -1.85}, {"pair": "Fe–Fe", "distance_Å": 6.42, "neighbours": 2, "spins": "parallel", "J_meV": -1.89}, {"pair": "Fe–Fe", "distance_Å": 7.06, "neighbours": 2, "spins": "parallel", "J_meV": -0.14}, {"pair": "Fe–Fe", "distance_Å": 7.22, "neighbours": 2, "spins": "parallel", "J_meV": -0.08}]}, "structure": {"cell": {"a": 5.114, "b": 5.103, "c": 12.835, "beta": 105.42}, "sites": [["Fe", "4e", 0.1102, 0.2458, 0.072], ["Te", "4e", 0.3219, 0.1921, 0.832], ["O", "4e", 0.0762, 0.0787, 0.7031], ["O", "4e", 0.1221, 0.0651, 0.929], ["O", "4e", 0.4565, 0.11, 0.1569], ["F", "4e", 0.2372, 0.5627, 0.0099]], "relaxed_in": "r²SCAN+U (U = 2.5 eV on Fe)", "starting_structure": "a measured one from the Crystallography Open Database"}, "ground_state": {"method": "r²SCAN+U", "program": "dft", "energy_above_hull_meV_per_atom": 0, "magnetic_order": "antiferromagnetic"}, "notes_on_the_results": {"notes": ["They are fitted to E = −Σ J e·e over pairs of unit vectors, so a positive J favours parallel spins. There are 11 couplings, out to 7.2 Å, which take in those of longer bonds. Of the couplings, 1 is too small to tell from none, and taken as none. The fit has no separate term for 2 bonds within that reach. The fit misses the energies by 0.02 meV per spin, where those energies span 23 meV per spin.", "All of one atom's couplings add up to: Fe +17.6 meV. In such a sum each counts as positive where it favours this order. In the model, parallel spins lie 23 meV per spin above this order, with the structure held.", "In the model this order is stable against every small turn, so no spiral, canting or other order lies lower."]}, "run_times": {"this_property": ["r²SCAN+U single point, 3 runs (24 atoms, 32 k-points, spin-polarised): 22 to 32 s each on 4 vCPUs (AMD EPYC), summing to 85 s.", "r²SCAN+U single point, 16 runs (spin-polarised): from 11 s (24 atoms, 32 k-points) to 19 s (48 atoms, 15 k-points) on 16 vCPUs (AMD EPYC), summing to 4.3 min.", "UppASD, classical Heisenberg Monte Carlo temperature scan with the model's ground state and spin waves (4 spins and 32 couplings per cell, supercells of some thousands of spins): 22 s on 16 vCPUs (AMD EPYC).", "Together these used 81 vCPU-minutes."]}}